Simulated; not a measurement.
{"formula": "VO(PO4)", "space_group": "P4/n", "property": "band gap under pressure", "method": {"name": "r²SCAN+rVV10, from cells of slightly less and more volume with the shape and atoms relaxed, at 0 K", "program": "dft", "known_error": "In our tests of r²SCAN on nine mostly stiff crystals without moments, the gap's dE/d ln V was on average 1.0 eV from the measured one and its dE/dP 7 meV per GPa, though a soft crystal's error per GPa can be many times that."}, "notes": ["Its molecules, chains or layers are only weakly bound to one another, so the modulus, and any slope per GPa, is rough.", "The remaining notes are on the crystal's structure and ground state.", "In our tests on thirteen oxides of pentavalent V, the gap in r²SCAN was from 13% narrower than the measured one to 30% wider, and more often wider."], "caution": "Some of these results are doubtful; see the notes after them.", "values": {"gap_slope_with_pressure_meV_per_GPa": null, "gap_slope_with_log_volume_eV": null, "least_direct_gap_slope_with_log_volume_eV": null, "hydrostatic_bulk_modulus_GPa": 44.8}, "structure": {"origin_choice": 2, "cell": {"a": 6.006, "c": 4.243}, "sites": [["V", "2c", 0.25, 0.25, 0.2957], ["P", "2a", 0.25, 0.75, 0], ["O", "2c", 0.25, 0.25, 0.667], ["O", "8g", 0.05, 0.6961, 0.7903]], "relaxed_in": "r²SCAN+rVV10", "starting_structure": "a calculated one from the Materials Project"}, "ground_state": {"method": "r²SCAN+rVV10", "program": "dft", "energy_above_hull_meV_per_atom": 0, "band_gap_eV": 2.33, "magnetic_order": "none"}, "notes_on_the_results": {"notes": ["With 2% less and more volume (steps of 0.02 in ln V), and the shape and atoms relaxed, the pressure changes by +0.98 and −0.81 GPa, which is a bulk modulus of 44.8 GPa. Each 1% of volume changes a by 0.11% and c by 0.78%.", "The r²SCAN+rVV10 gap changes by −7 meV when squeezed and by −14 meV when stretched. Those make no single slope. The squeezed side alone gives a dE/d ln V of 0.35 eV and the stretched side −0.71, and neither counts as a result.", "The least direct gap changes by +5 meV when squeezed and by −16 meV when stretched. Those make no single slope. The squeezed side alone gives a dE/d ln V of −0.23 eV and the stretched side −0.78, and neither counts as a result."]}, "run_times": {"this_property": ["r²SCAN+rVV10 relaxation in a fixed cell, 5 runs (14 atoms, 216 k-points): from 7 s (2 steps) to 11 s (5 steps) on 16 vCPUs (AMD EPYC), summing to 44 s.", "r²SCAN+rVV10 single point with band energies, 3 runs (14 atoms): from 6 s (72 k-points, bands at 29 k-points) to 6 s (54 k-points, bands at 28 k-points) on 4 vCPUs (AMD EPYC), summing to 18 s.", "Together these used 13 vCPU-minutes."]}}